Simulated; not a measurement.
{"formula": "Ag8GeS6", "space_group": "Pmn2_1", "property": "electric field gradients and quadrupole couplings", "method": {"name": "r²SCAN", "program": "dft", "known_error": "In our tests on 74 crystals, 83 quadrupole couplings of various elements lay typically 10% from the measured ones, and within 25% four times in five, though small ones can be far off."}, "notes": ["The gradients are for atoms at rest. Vzz is the tensor's principal value of largest size. A coupling is the size of eQVzz/h, for the isotope's tabulated quadrupole moment Q (Stone, IAEA, INDC(NDS)-0833, 2021). A site's number counts its element's sites in the structure's order.", "The remaining notes are on the crystal's structure and ground state.", "r²SCAN puts Cu's and Ag's filled d levels too high, so such a compound's gap is typically 0.6 to 1.1 eV too narrow, and can close."], "caution": "Some of these results are doubtful; see the notes after them.", "structure": {"cell": {"a": 7.672, "b": 7.48, "c": 10.54}, "sites": [["Ag", "2a", 0, 0.124, 0], ["Ag", "2a", 0, 0.2122, 0.442], ["Ag", "4b", 0.2018, 0.647, 0.1167], ["Ag", "4b", 0.2041, 0.6059, 0.8279], ["Ag", "4b", 0.2034, 0.0303, 0.2308], ["Ge", "2a", 0, 0.7457, 0.483], ["S", "2a", 0, 0.3038, 0.2122], ["S", "2a", 0, 0.5081, 0.6117], ["S", "2a", 0, 0.7873, 0.9649], ["S", "2a", 0, 0.983, 0.61], ["S", "4b", 0.2402, 0.7452, 0.3646]], "relaxed_in": "r²SCAN", "starting_structure": "a calculated one from the Alexandria database"}, "values": {"sites": {"Ag1": {"Vzz_1e21_V_per_m2": -3.89, "asymmetry": 0.18}, "Ag2": {"Vzz_1e21_V_per_m2": -11.8, "asymmetry": 0.6}, "Ag3": {"Vzz_1e21_V_per_m2": -10.8, "asymmetry": 0.98}, "Ag4": {"Vzz_1e21_V_per_m2": -6.84, "asymmetry": 0.79}, "Ag5": {"Vzz_1e21_V_per_m2": 10.6, "asymmetry": 0.3}, "Ge": {"Vzz_1e21_V_per_m2": 1.55, "asymmetry": 0.31, "isotope": "73Ge", "quadrupole_coupling_size_MHz": 7.34, "highest_NQR_line_MHz": 1.21}, "S1": {"Vzz_1e21_V_per_m2": 1.09, "asymmetry": 0.21, "Vzz_axis": "at 49° to its shortest bond (to Ag)", "isotope": "33S", "quadrupole_coupling_size_MHz": 1.83, "highest_NQR_line_MHz": 0.921}, "S2": {"Vzz_1e21_V_per_m2": 10.3, "asymmetry": 0.4, "Vzz_axis": "towards a neighbouring Ge", "isotope": "33S", "quadrupole_coupling_size_MHz": 17.3, "highest_NQR_line_MHz": 8.9}, "S3": {"Vzz_1e21_V_per_m2": 1.13, "asymmetry": 0.93, "Vzz_axis": "towards a neighbouring Ag", "isotope": "33S", "quadrupole_coupling_size_MHz": 1.89, "highest_NQR_line_MHz": 1.07}, "S4": {"Vzz_1e21_V_per_m2": 10.2, "asymmetry": 0.05, "Vzz_axis": "towards a neighbouring Ge", "isotope": "33S", "quadrupole_coupling_size_MHz": 17.1, "highest_NQR_line_MHz": 8.54}, "S5": {"Vzz_1e21_V_per_m2": 11.2, "asymmetry": 0.13, "Vzz_axis": "towards a neighbouring Ge", "isotope": "33S", "quadrupole_coupling_size_MHz": 18.9, "highest_NQR_line_MHz": 9.46}}}, "ground_state": {"method": "r²SCAN", "program": "dft", "energy_above_hull_meV_per_atom": 0, "magnetic_order": "none"}, "notes_on_the_results": {"notes": ["By Löwdin's projections, S2's p orbital along the axis of Vzz holds 1.36 electrons, and the two across it 1.72 each on average; S4's p orbital along the axis of Vzz holds 1.35 electrons, and the two across it 1.71 each on average; S5's p orbital along the axis of Vzz holds 1.34 electrons, and the two across it 1.72 each on average. These counts move charge from anions to cations, so they compare only between sites with like neighbours, and to about 0.03 electron. In our tests such counts followed large changes of a gradient, but not always those of about 10%.", "Where the asymmetry is near 1, Vzz's sign and axis say little."]}, "run_times": {"this_property": ["r²SCAN single point with electric field gradients (30 atoms, 72 k-points): 26 s on 16 vCPUs (AMD EPYC).", "r²SCAN single point (30 atoms, 72 k-points): 39 s on 16 vCPUs (AMD EPYC).", "Together these used 17 vCPU-minutes."]}}